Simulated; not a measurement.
{"formula": "NbPd12Sn3", "space_group": "P4/mmm", "property": "electric field gradients and quadrupole couplings", "method": {"name": "r²SCAN", "program": "our DFT code", "known_error": "In our tests on 74 crystals, 83 quadrupole couplings of various elements lay typically 10% from the measured ones, and within 25% four times in five, though small ones can be far off."}, "notes": ["The gradients are for atoms at rest. Vzz is the tensor's principal value of largest size. A coupling is the size of eQVzz/h, for the isotope's tabulated quadrupole moment Q (Stone, IAEA, INDC(NDS)-0833, 2021). A site's number counts its element's sites in the structure's order.", "Spin–orbit coupling is left out, which can move the gradients at and beside Sn. In our tests it moved some heavy elements' by next to nothing, and Bi's in Bi₂Se₃ by over half."], "caution": "Some of these results are doubtful; see the notes after them.", "structure": {"cell": {"a": 3.982, "c": 15.977}, "sites": [["Nb", "1a", 0, 0, 0], ["Pd", "1c", 0.5, 0.5, 0], ["Pd", "1d", 0.5, 0.5, 0.5], ["Pd", "2h", 0.5, 0.5, 0.2456], ["Pd", "4i", 0, 0.5, 0.1186], ["Pd", "4i", 0, 0.5, 0.3738], ["Sn", "1b", 0, 0, 0.5], ["Sn", "2g", 0, 0, 0.2519]], "relaxed_in": "r²SCAN", "starting_structure": "a calculated one from the Alexandria database"}, "values": {"sites": {"Nb": {"Vzz_1e21_V_per_m2": 1.53, "asymmetry": 0.0, "Vzz_axis": "along c", "isotope": "93Nb", "quadrupole_coupling_size_MHz": 11.9, "highest_NQR_line_MHz": 1.98}, "Pd1": {"Vzz_1e21_V_per_m2": -8.87, "asymmetry": 0.0, "isotope": "105Pd", "quadrupole_coupling_size_MHz": 141, "highest_NQR_line_MHz": 42.4}, "Pd2": {"Vzz_1e21_V_per_m2": -8.12, "asymmetry": 0.0, "isotope": "105Pd", "quadrupole_coupling_size_MHz": 130, "highest_NQR_line_MHz": 38.9}, "Pd3": {"Vzz_1e21_V_per_m2": -8.28, "asymmetry": 0.0, "isotope": "105Pd", "quadrupole_coupling_size_MHz": 132, "highest_NQR_line_MHz": 39.6}, "Pd4": {"Vzz_1e21_V_per_m2": -9.28, "asymmetry": 0.36, "isotope": "105Pd", "quadrupole_coupling_size_MHz": 148, "highest_NQR_line_MHz": 43.4}, "Pd5": {"Vzz_1e21_V_per_m2": -8.21, "asymmetry": 0.12, "isotope": "105Pd", "quadrupole_coupling_size_MHz": 131, "highest_NQR_line_MHz": 39.2}, "Sn1": {"Vzz_1e21_V_per_m2": -0.4, "asymmetry": 0.0}, "Sn2": {"Vzz_1e21_V_per_m2": 1.17, "asymmetry": 0.0}}}, "ground_state": {"method": "r²SCAN", "program": "our DFT code", "energy_above_hull_meV_per_atom": 1, "magnetic_order": "none"}, "notes_on_the_results": {"notes": ["At Nb, a coarser mesh of k-points changes the gradient by 7%.", "By Löwdin's projections, Nb's d orbitals hold 3.98 electrons, and dxy + dx²−y² − (dxz + dyz)/2 − dz² is +0.10, with z along the axis of Vzz. These counts move charge from anions to cations, so they compare only between sites with like neighbours, and to about 0.03 electron. A positive imbalance makes Vzz more positive, but uneven p orbitals, which aren't counted, often outweigh it.", "The gradient at Pd1, Pd2, Pd3, Pd4 and Pd5 is what is left of large parts that cancel. In our repeats of gradients over 0.3 × 10²¹ V/m² that passed our other checks, our DFT code's and VASP's sizes differed by over a quarter at 3 of 36 sites of Pd and 12 of 55 of Pt.", "At Pd1, Pd2, Pd3, Pd4, Pd5, Sn1 and Sn2, a coarser mesh of k-points may change the gradient by up to a quarter, or by 0.04 × 10²¹ V/m² where it is small."]}, "run_times": {"this_property": ["Our DFT code, r²SCAN single point with electric field gradients (16 atoms, 768 k-points): 24 s on 16 vCPUs (Intel Xeon).", "Our DFT code, r²SCAN single point with electric field gradients (16 atoms, 324 k-points): 59 s on 4 vCPUs (Intel Xeon).", "Our DFT code, r²SCAN single point (16 atoms, 864 k-points): 49 s on 16 vCPUs (Intel Xeon).", "Together these used 23 vCPU-minutes."]}}